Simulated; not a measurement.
{"formula": "Tl3PbCd2F9", "space_group": "P-3m1", "property": "band gap", "method": {"name": "HSE06, without phonons or spin–orbit coupling, but for the values that name the coupling", "program": "dft", "known_error": "In our tests on ten halides of Tl or Pb, HSE06 without spin–orbit coupling missed the measured gap by 0.3 eV on average, either way."}, "notes": ["HSE06's band edges were sought on its k-mesh, at points where the ground state's bands lie at or near their edges, and where its own levels pointed to a narrower gap. So a place that symmetry doesn't fix is usually taken from those bands, and is only rough.", "The change that spin–orbit coupling makes to the gap is from HSE06 made self-consistent with it.", "In our tests on five halides of Tl or Pb, HSE06's gap with the coupling was 0.4 to 1.0 eV narrower than the measured one.", "Coordinates of k are in the reciprocal axes of the conventional cell."], "structure": {"cell": {"a": 6.296, "c": 8.206}, "sites": [["Tl", "1a", 0, 0, 0], ["Tl", "2d", "1/3", "2/3", 0.2665], ["Pb", "1b", 0, 0, 0.5], ["Cd", "2d", "1/3", "2/3", 0.8359], ["F", "3e", 0.5, 0, 0], ["F", "6i", 0.1629, 0.8371, 0.6989]], "relaxed_in": "r²SCAN", "starting_structure": "a calculated one from the Alexandria database"}, "values": {"band_gap_eV": 4.41, "gap_type": "direct", "valence_top_at": "near k = (0.34, 0.31, 0.5)", "conduction_bottom_at": "near k = (0.34, 0.31, 0.5)", "least_direct_gap_eV": 4.41, "band_gap_with_spin_orbit_eV": 4.21, "least_direct_gap_with_spin_orbit_eV": 4.21}, "ground_state": {"method": "r²SCAN", "program": "dft", "energy_above_hull_meV_per_atom": 40, "band_gap_eV": 3.53, "band_gap_with_spin_orbit_eV": 3.32, "magnetic_order": "none"}, "run_times": {"this_property": ["HSE06 single point with band energies, 2 runs (15 atoms, 18 k-points): 19 s (bands at 2 k-points) and 27 s (bands at 4 k-points) on 16 vCPUs (Intel Xeon).", "HSE06+SOC single point with band energies (15 atoms, 18 k-points, bands at 2 k-points): 43 s on 32 vCPUs (AMD EPYC).", "Together these used 35 vCPU-minutes."]}}